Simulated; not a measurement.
{"material": "amorphous C₈₀Si₂₀ at 3.013 g/cm³", "family": "covalent amorphous films", "design": {"base": "C", "second": "Si", "second_percent": 20, "third": null, "third_percent": 0, "fourth": null, "fourth_percent": 0, "packing": 102}, "nominal_atomic_percent": {"C": 80.0, "Si": 20.0}, "method": "One cell of this glass, which learned potentials quenched from the melt and DFT then relaxed. One cell's values scatter about the glass's. Springs hindered gas molecules from forming while it was hot, and where there is Si they also hinder any O from bonding to C or H. The density is an input. So fast a quench leaves far more dangling bonds than a real film has, and the composition may really crystallise or unmix. VASP then calculated the cells in r²SCAN+rVV10 at one k-point, without spin. A learned potential proposes how the ions follow a strain or a field, and directions in which it slides are pinned. That can leave one cell's modulus a fifth too high. The moduli are Voigt's averages, an upper bound. Neighbours are counted within 0.4 Å of the sum of their covalent radii but not across four-membered rings, and their means are over the atoms other than hydrogen. The mean bond length averages each kind of bond's median, and leaves out bonds to hydrogen. The formation energy is from the elements' crystals and molecules, with no correction. The electrons' responses are plain r²SCAN's. The spectrum is of independent electrons on a finer mesh, with the empty bands raised by HSE06's shift. The index is at 633 nm, from ε∞ in a finite field, with that spectrum's dispersion.", "check_against_measurements": {"summary": "Against measurements on deposited films, at their measured densities, this method's mean error, and its root-mean-square error in a change, were: Young's modulus 15% high and 31% (9 cases, and 4 with no value); index 31% high and 76% (10 cases, and 7 with no value); dielectric constant κ 4% low and 23% (13 cases, and 1 with no value). Over amorphous materials of all sorts, they were 1% high and 2% for 50 bond lengths, and 1% high and 13% for 53 coordination numbers. The index did no better than predicting no change. No formation energy or thermal conductivity was compared.", "properties": {"Young's modulus": {"bar": "missed, with an error in a change of 31%, against a bar of 22% and 143% for predicting no change", "least_change_taken_as_resolved": "37%"}, "dielectric constant κ": {"bar": "missed, with an error in a change of 23%, against a bar of 15% and 40% for predicting no change", "least_change_taken_as_resolved": "27%"}, "mean bond length": {"bar": "missed, with an error in a change of 2.7% among films, against a bar of 2% and 22% for predicting no change", "least_change_taken_as_resolved": "4%"}, "mean coordination number": {"bar": "missed, with an error in a change of 13% (15% among films), against a bar of 10% and 69% for predicting no change", "least_change_taken_as_resolved": "17%"}}, "failed": {"refractive index": "an error in a change of 76%, against a bar of 3.5% and 18% for predicting no change"}}, "atoms_in_the_cell": {"C": 80, "Si": 20}, "density_g_per_cm3": 3.013, "youngs_modulus_gpa": 408.851, "mean_coordination": 3.82, "mean_bond_length_angstrom": 1.7, "formation_energy_ev_per_atom": 0.565, "pressure_gpa": 4.64, "bulk_modulus_gpa": 240.605, "shear_modulus_gpa": 168.004, "hse06_gap_between_levels_at_gamma_ev": 0.362, "failures": ["It gave no response to a field. Its gap in r²SCAN is under 0.25 eV, which is too narrow for a finite field."], "structure_from_the_learned_potential": {"cubic_cell_side_angstrom": 9.432, "positions_angstrom": {"C": [[7.974, 7.896, 5.801], [8.498, 9.36, 5.586], [3.771, 4.49, 6.269], [5.608, 8.748, 6.261], [1.103, 0.744, 9.246], [3.165, 3.9, 1.785], [3.892, 4.535, 3.026], [9.056, 6.023, 7.693], [2.266, 0.196, 3.497], [2.682, 2.367, 7.098], [5.102, 5.341, 2.283], [3.8, 1.393, 6.813], [9.27, 9.042, 1.65], [3.287, 1.909, 0.066], [6.523, 7.907, 5.519], [4.512, 6.789, 9.406], [4.504, 6.23, 7.914], [8.592, 0.592, 4.155], [8.013, 2.399, 2.441], [4.551, 5.57, 0.899], [6.846, 7.486, 1.265], [6.731, 0.535, 0.284], [7.288, 7.575, 8.286], [2.434, 7.027, 2.518], [0.261, 3.327, 0.753], [4.559, 9.063, 5.359], [5.57, 9.314, 7.554], [2.611, 2.886, 8.533], [3.416, 2.359, 1.557], [0.464, 9.07, 6.214], [5.152, 2.268, 3.312], [6.44, 4.512, 2.71], [9.002, 6.122, 9.276], [6.292, 1.773, 4.035], [6.689, 2.297, 5.306], [2.109, 6.58, 7.601], [4.311, 3.382, 3.998], [6.323, 8.745, 8.704], [6.594, 4.096, 7.142], [6.952, 3.644, 0.466], [0.307, 9.032, 8.733], [1.306, 6.58, 1.816], [2.569, 0.578, 0.009], [3.175, 7.548, 0.014], [4.853, 3.901, 5.346], [6.979, 5.179, 3.871], [6.029, 3.38, 5.942], [4.122, 4.713, 7.767], [5.535, 7.919, 0.412], [3.373, 6.634, 6.973], [5.922, 7.7, 4.206], [4.768, 1.89, 2.02], [0.431, 5.608, 2.484], [0.474, 0.961, 1.262], [7.092, 3.523, 1.958], [8.65, 2.438, 7.719], [3.248, 4.188, 8.751], [2.007, 6.99, 8.92], [8.91, 2.093, 1.219], [3.649, 0.628, 5.658], [5.3, 0.977, 0.836], [3.595, 4.612, 0.613], [0.036, 8.59, 7.502], [7.351, 1.017, 3.274], [3.328, 8.89, 0.29], [3.595, 5.969, 5.675], [7.998, 7.281, 0.16], [2.445, 3.679, 6.217], [4.698, 8.391, 4.142], [1.174, 4.414, 6.727], [4.599, 9.007, 1.056], [9.308, 8.177, 0.432], [8.41, 7.552, 7.28], [4.736, 0.989, 7.774], [2.598, 0.995, 4.765], [4.72, 1.745, 9.052], [1.024, 5.725, 7.153], [0.838, 6.895, 0.401], [0.619, 5.618, 4.035], [1.289, 2.844, 3.354]], "Si": [[0.503, 8.881, 3.353], [8.519, 4.689, 0.862], [1.916, 1.496, 2.313], [2.601, 5.865, 4.021], [8.59, 4.648, 4.718], [2.606, 2.836, 4.535], [6.387, 6.618, 2.826], [0.817, 2.543, 8.632], [0.162, 7.305, 4.858], [1.321, 4.031, 2.039], [9.097, 2.514, 4.034], [8.552, 4.261, 6.973], [8.205, 1.632, 6.156], [3.572, 8.514, 2.718], [7.688, 2.036, 9.243], [6.246, 6.06, 7.304], [5.601, 3.58, 8.67], [1.289, 1.274, 6.088], [7.439, 9.23, 1.816], [5.521, 5.829, 5.116]]}}, "structure_relaxed_by_dft": {"cubic_cell_side_angstrom": 9.432, "positions_angstrom": {"C": [[7.989, 7.878, 5.802], [8.52, 9.338, 5.581], [3.772, 4.511, 6.255], [5.608, 8.754, 6.25], [1.089, 0.737, 9.217], [3.178, 3.904, 1.802], [3.902, 4.552, 3.043], [9.048, 5.996, 7.712], [2.253, 0.188, 3.505], [2.668, 2.376, 7.084], [5.1, 5.369, 2.309], [3.773, 1.384, 6.818], [9.278, 9.048, 1.622], [3.268, 1.919, 0.064], [6.527, 7.881, 5.522], [4.525, 6.783, 9.407], [4.508, 6.24, 7.936], [8.604, 0.598, 4.131], [8.017, 2.417, 2.435], [4.578, 5.566, 0.893], [6.849, 7.488, 1.245], [6.716, 0.535, 0.271], [7.3, 7.573, 8.291], [2.425, 7.029, 2.53], [0.268, 3.345, 0.742], [4.568, 9.077, 5.343], [5.573, 9.314, 7.545], [2.6, 2.892, 8.521], [3.425, 2.371, 1.555], [0.506, 9.007, 6.182], [5.152, 2.252, 3.32], [6.434, 4.516, 2.716], [8.992, 6.109, 9.293], [6.305, 1.762, 4.044], [6.704, 2.283, 5.31], [2.092, 6.588, 7.594], [4.324, 3.362, 4.019], [6.324, 8.744, 8.698], [6.563, 4.083, 7.189], [6.918, 3.651, 0.465], [0.299, 9.013, 8.716], [1.302, 6.57, 1.83], [2.55, 0.577, 0.006], [3.183, 7.54, 0.002], [4.849, 3.856, 5.374], [6.984, 5.191, 3.894], [6.01, 3.37, 5.965], [4.101, 4.742, 7.755], [5.538, 7.923, 0.4], [3.376, 6.659, 6.981], [5.948, 7.736, 4.186], [4.78, 1.887, 2.025], [0.418, 5.611, 2.526], [0.47, 0.965, 1.227], [7.079, 3.529, 1.965], [8.625, 2.461, 7.712], [3.244, 4.197, 8.747], [2.006, 6.94, 8.932], [8.907, 2.107, 1.202], [3.63, 0.621, 5.648], [5.292, 0.981, 0.822], [3.618, 4.607, 0.619], [0.06, 8.538, 7.489], [7.342, 1.0, 3.272], [3.334, 8.887, 0.244], [3.623, 5.972, 5.664], [8.001, 7.282, 0.163], [2.453, 3.697, 6.205], [4.724, 8.427, 4.113], [1.179, 4.421, 6.69], [4.59, 9.012, 1.034], [9.304, 8.171, 0.42], [8.425, 7.512, 7.278], [4.736, 0.998, 7.763], [2.586, 0.993, 4.754], [4.702, 1.744, 9.046], [1.018, 5.712, 7.151], [0.835, 6.863, 0.416], [0.642, 5.634, 4.078], [1.282, 2.848, 3.353]], "Si": [[0.502, 8.883, 3.327], [8.49, 4.688, 0.89], [1.917, 1.494, 2.304], [2.622, 5.851, 4.031], [8.613, 4.619, 4.743], [2.599, 2.844, 4.529], [6.408, 6.631, 2.82], [0.796, 2.544, 8.624], [0.174, 7.336, 4.875], [1.321, 4.048, 2.039], [9.083, 2.496, 3.996], [8.494, 4.25, 6.999], [8.244, 1.624, 6.154], [3.554, 8.509, 2.714], [7.662, 2.054, 9.231], [6.261, 6.049, 7.373], [5.54, 3.6, 8.704], [1.266, 1.265, 6.109], [7.44, 9.242, 1.806], [5.6, 5.913, 5.157]]}}, "run_times": ["melt and quenches on learned NEPs in LAMMPS, and an anneal on PET-MAD-S 1.6, 6 runs (100 atoms): 4,231 to 4,321 s each on 4 vCPUs (AMD EPYC).", "r²SCAN+rVV10 relaxation in VASP, 6 runs (100 atoms): 210 to 855 s each on 16 vCPUs (AMD EPYC, Intel Xeon).", "r²SCAN response to a field in VASP, with no result, 3 runs: 36 to 49 s each on 16 vCPUs (AMD EPYC).", "r²SCAN+rVV10 elastic constants in VASP, 6 runs (100 atoms): 428 to 739 s each on 16 vCPUs (AMD EPYC, Intel Xeon).", "HSE06 levels in VASP, 4 runs (100 atoms): 68 to 100 s each on 16 vCPUs (AMD EPYC, Intel Xeon).", "r²SCAN optical spectrum in VASP, 4 runs (100 atoms): 202 to 297 s each on 16 vCPUs (AMD EPYC, Intel Xeon).", "r²SCAN response to a field in VASP (100 atoms): 1,445 s on 16 vCPUs (AMD EPYC).", "r²SCAN+rVV10 force constants in VASP (100 atoms): 399 s on 16 vCPUs (AMD EPYC)."]}